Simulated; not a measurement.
{"formula": "CuHg2AlS4", "space_group": "I-4", "property": "phonon spectrum", "method": {"name": "harmonic phonons by finite displacements in r²SCAN", "program": "The DFT code for the forces and phonopy 4.13 for the interpolation, with our own scripts for the force constants and sums", "known_error": "In our tests of r²SCAN on insulators without moments, the highest optical frequency at Γ, without any longitudinal shift, was typically 1.3% from the measured one (91 crystals) and the entropy at 298 K 1.2% (62), with nine in ten within about 6 and 4%, but one soft polar mode was 30% too low."}, "notes": ["The force constants are from frozen waves at 4 distinct wavevectors, on a superlattice that is at least 11 Å across.", "The LO–TO splitting is from Born charges and ε∞ found by perturbation theory with r²SCAN.", "The optical frequencies at Γ are without the shift of the longitudinal modes.", "The sums over the modes are given whether or not the crystal survives to each temperature, and leave out anharmonicity and thermal expansion.", "An instability between the calculated wavevectors could be missed, as could a weak one to a uniform strain.", "The Debye temperature is that of a Debye spectrum with the same mean frequency, and can lie far from the usual one, which rests on the sound waves.", "The dispersion's lines are in the reciprocal axes of the conventional cell, and run from Γ up to the wave that doubles the primitive cell. A point with * is interpolated, which is least sure for the lowest branches, and can make a real mode imaginary. At ζ = 0 the longitudinal modes have their shift for that direction.", "Wavevectors q are in the reciprocal axes of the conventional cell.", "The values leave out spin–orbit coupling.", "The remaining notes are on the crystal's structure and ground state.", "r²SCAN puts Cu's and Ag's filled d levels too high, so such a compound's gap is typically 0.6 to 1.1 eV too narrow, and can close."], "values": {"has_imaginary_modes": false, "highest_frequency_cm-1": 451, "optical_frequencies_at_gamma_cm-1": [36, 36, 46, 52, 87, 87, 150, 153, 153, 247, 247, 253, 261, 261, 267, 272, 290, 342, 412, 412, 431], "highest_longitudinal_frequency_at_gamma_cm-1": 448, "frequencies_at_zone_boundary_cm-1": {"q = (1/2, 1/2, 0)": [27, 27, 37, 38, 45, 50, 86, 86, 112, 172, 178, 179, 218, 227, 239, 248, 252, 270, 286, 297, 346, 412, 423, 445], "q = (0, 0, 1)": [27, 27, 41, 43, 44, 44, 88, 88, 106, 172, 180, 180, 235, 235, 257, 257, 258, 258, 266, 292, 338, 416, 416, 451], "q = (1/2, 0, 1/2)": [28, 35, 36, 50, 50, 62, 83, 91, 106, 169, 178, 181, 211, 237, 249, 260, 266, 272, 284, 287, 337, 421, 423, 435]}, "dispersion_cm-1": {"(ζ, 0, 0)": {"ζ = 0": [0, 0, 0, 36, 37, 46, 52, 87, 90, 150, 153, 169, 247, 251, 253, 261, 267, 271, 272, 290, 342, 412, 431, 437], "ζ = 1/4*": [19, 27, 37, 40, 48, 52, 68, 90, 91, 158, 162, 171, 226, 244, 253, 263, 267, 271, 279, 291, 340, 416, 427, 436], "ζ = 1/2*": [24, 37, 38, 44, 53, 65, 83, 92, 104, 172, 175, 180, 211, 237, 248, 262, 268, 270, 284, 286, 337, 421, 427, 433], "ζ = 3/4*": [29, 35, 39, 42, 48, 54, 86, 91, 108, 170, 179, 184, 225, 236, 250, 257, 263, 267, 273, 289, 336, 418, 424, 442], "ζ = 1": [27, 27, 41, 43, 44, 44, 88, 88, 106, 172, 180, 180, 235, 235, 257, 257, 258, 258, 266, 292, 338, 416, 416, 451]}, "(ζ, ζ, 0)": {"ζ = 0": [0, 0, 0, 36, 37, 46, 52, 87, 90, 150, 153, 169, 247, 251, 253, 261, 267, 271, 272, 290, 342, 412, 431, 437], "ζ = 1/8*": [19, 22, 33, 39, 41, 48, 62, 88, 91, 155, 158, 169, 235, 244, 255, 259, 270, 271, 277, 291, 341, 413, 429, 436], "ζ = 1/4*": [27, 30, 36, 40, 48, 58, 78, 88, 99, 166, 169, 170, 222, 232, 248, 256, 266, 275, 283, 294, 341, 415, 427, 436], "ζ = 3/8*": [27, 28, 40, 42, 45, 53, 85, 87, 108, 171, 176, 178, 222, 223, 238, 252, 259, 272, 286, 296, 344, 415, 423, 441], "ζ = 1/2": [27, 27, 37, 38, 45, 50, 86, 86, 112, 172, 178, 179, 218, 227, 239, 248, 252, 270, 286, 297, 346, 412, 423, 445]}, "(0, 0, ζ)": {"ζ = 0": [0, 0, 0, 36, 36, 49, 63, 87, 87, 153, 153, 167, 247, 247, 261, 261, 267, 268, 272, 291, 342, 412, 412, 448], "ζ = 1/4*": [14, 14, 27, 37, 37, 48, 67, 87, 87, 157, 157, 167, 246, 246, 260, 260, 265, 266, 271, 291, 341, 413, 413, 448], "ζ = 1/2*": [24, 24, 39, 39, 40, 46, 82, 88, 88, 166, 166, 169, 242, 242, 259, 259, 261, 264, 269, 291, 340, 414, 414, 449], "ζ = 3/4*": [27, 27, 42, 42, 42, 44, 88, 88, 99, 170, 176, 176, 237, 237, 257, 257, 258, 261, 266, 292, 338, 416, 416, 451], "ζ = 1": [27, 27, 41, 43, 44, 44, 88, 88, 106, 172, 180, 180, 235, 235, 257, 257, 258, 258, 266, 292, 338, 416, 416, 451]}}, "density_of_states": {"bin_width_cm-1": 25, "percent_of_modes": [1, 20, 5, 9, 3, 0, 7, 6, 3, 9, 14, 8, 0, 4, 0, 0, 7, 6, 0]}, "mean_frequency_cm-1": 197, "mean_frequency_by_element_cm-1": {"Cu": 112, "Hg": 56, "Al": 321, "S": 257}, "debye_temperature_of_the_mean_frequency_K": 377, "widest_gap_cm-1": 65, "branch_groups": [{"branches": 9, "range_cm-1": [0, 112], "kinetic_energy_percent": {"Hg": 62, "Cu": 26}}, {"branches": 3, "range_cm-1": [150, 185], "kinetic_energy_percent": {"S": 53, "Al": 27, "Cu": 13}}, {"branches": 8, "range_cm-1": [211, 297], "kinetic_energy_percent": {"S": 91}}, {"branches": 1, "range_cm-1": [336, 347], "kinetic_energy_percent": {"S": 99}}, {"branches": 3, "range_cm-1": [412, 451], "kinetic_energy_percent": {"Al": 59, "S": 41}}], "zero_point_energy_meV_per_atom": 36.6, "vibrational_free_energy_meV_per_atom": {"50 K": 35, "100 K": 29, "200 K": 8, "298 K": -24, "600 K": -163, "1000 K": -405}, "vibrational_entropy_J_per_K_mol_atoms": {"50 K": 7.0, "100 K": 14.5, "200 K": 26.6, "298 K": 35.2, "600 K": 51.7, "1000 K": 64.3}, "isochoric_heat_capacity_J_per_K_mol_atoms": {"50 K": 8.2, "100 K": 14.1, "200 K": 20.4, "298 K": 22.6, "600 K": 24.3, "1000 K": 24.7}, "isochoric_specific_heat_at_298_K_J_per_g_K": 0.291, "mean_on_site_force_constant_N_per_m": {"Cu": 60, "Hg": 66, "Al": 191, "S": 139}, "rms_displacement_along_one_axis_at_298_K_Å": {"Cu": 0.133, "Hg": 0.156, "Al": 0.098, "S": 0.108}, "rms_displacement_along_one_axis_at_0_K_Å": {"Cu": 0.054, "Hg": 0.045, "Al": 0.052, "S": 0.052}, "rms_displacement_by_axis_at_298_K_Å": {"Cu": {"c": 0.133, "perpendicular to c": 0.134}, "Hg": {"c": 0.17, "perpendicular to c": 0.148}, "Al": {"c": 0.098, "perpendicular to c": 0.098}, "S": {"c": 0.109, "perpendicular to c": 0.107}}}, "structure": {"cell": {"a": 5.648, "c": 10.938}, "sites": [["Cu", "2a", 0, 0, 0], ["Hg", "2b", 0, 0, 0.5], ["Hg", "2c", 0, 0.5, 0.25], ["Al", "2d", 0, 0.5, 0.75], ["S", "8g", 0.2057, 0.2531, 0.8745]], "relaxed_in": "r²SCAN", "starting_structure": "a calculated one from the Alexandria database"}, "ground_state": {"method": "r²SCAN", "program": "dft", "energy_above_hull_meV_per_atom": 16, "magnetic_order": "none"}, "notes_on_the_results": {"notes": ["The zone's boundary is listed only where a wave doubles the cell. The softest mode there has 92% of its kinetic energy on Hg. Hg moves furthest."]}, "run_times": {"this_property": ["r²SCAN single point (8 atoms, 288 k-points): 18 s on 4 vCPUs (AMD EPYC).", "r²SCAN single point, 58 runs: from 8 s (8 atoms, 288 k-points) to 26 s (16 atoms, 144 k-points) on 16 vCPUs (AMD EPYC), summing to 19 min.", "r²SCAN DFPT permittivity and Born charges with their ground state (8 atoms, 245 k-points, further k-points of its own for the field's response): 47 s on 16 vCPUs (AMD EPYC).", "phonopy, phonon spectrum and thermal properties from given force constants (8 atoms): 3 s on 4 vCPUs (AMD EPYC).", "phonopy, phonon density of states from given force constants (8 atoms): 3 s on 4 vCPUs (AMD EPYC).", "phonopy, phonon dispersion from given force constants (8 atoms): 1 s on 4 vCPUs (AMD EPYC).", "Together these used 5.3 vCPU-hours."]}}